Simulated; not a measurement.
{"formula": "SrCaTeSe", "space_group": "R3m", "property": "point defect", "of": {"defect": "La on Sr's site"}, "method": {"name": "r²SCAN+rVV10 supercell at one k-point, searched from several starting structures in PBEsol, corrected for its size, and set against HSE06's band edges", "program": "VASP 6.6.1, with our DFT code for the band edges and the permittivity, and pydefect 0.10.1 for the correction"}, "notes": ["Charges from +1 to −1 were calculated, in a supercell of 48 atoms whose images lie 11.8 Å apart. There, at one mean-value k-point, away from Γ, VASP relaxed eleven defect structures with PBEsol, and then, with r²SCAN+rVV10, the best at each charge that the defect held. A relaxation stops, often at its first step in the second functional, once it is predicted to gain under 4 meV more in the first or 8 meV in the second, and that gain is counted. One that runs out of steps may have up to 50 meV left. The size correction (after Kumagai and Oba) uses a static permittivity of 10.8 to 10.9 by axis.", "The remaining notes are on the crystal's structure and ground state.", "The gap in r²SCAN+rVV10 is typically 20 to 30% too narrow, by our tests.", "With spin–orbit coupling a gap in r²SCAN+rVV10 is usually too narrow, so it needn't be nearer the real one than the gap without."], "caution": "Some of these results are doubtful; see the notes after them.", "values": {"host_band_gap_eV": 2.41, "stable_charges": [1, 0], "transition_levels": [{"charges": "+1/0", "above_valence_band_eV": 2.37, "below_conduction_band_eV": 0.04, "kind": "shallow donor"}], "formation_energy_with_fermi_level_at_valence_band_top_eV": {"+1": -1.8, "0": 0.57}, "formation_energy_with_fermi_level_in_mid_gap_eV": -0.59, "growth_for_these_energies": {"favours_the_defect": "most", "chemical_potentials_from_elements_at_0_K_eV": {"La": 0.0, "Sr": -0.35}, "in_equilibrium_with": ["the phases into which the crystal would decompose, in its place", "solid CaSe from the Materials Project", "solid SrTe from the Materials Project", "solid CaTe from the Materials Project", "solid LaSe from the Materials Project"]}}, "structure": {"cell": {"a": 4.442, "c": 21.86}, "sites": [["Sr", "3a", 0, 0, 0], ["Ca", "3a", 0, 0, 0.4895], ["Te", "3a", 0, 0, 0.2401], ["Se", "3a", 0, 0, 0.7486]], "relaxed_in": "r²SCAN+rVV10", "starting_structure": "a calculated one from the Alexandria database"}, "ground_state": {"method": "r²SCAN+rVV10", "program": "our DFT code", "energy_above_hull_meV_per_atom": 42, "magnetic_order": "none"}, "notes_on_the_results": {"notes": ["Aligned by the mean electrostatic potential, HSE06's valence-band top lies 0.25 eV below r²SCAN+rVV10's, and its conduction-band bottom 0.17 eV above r²SCAN+rVV10's, whose gap is 1.98 eV with the supercell's settings. These values leave out spin–orbit coupling, which narrows the ground state's gap by 0.24 eV. Unless it is said below, a deep level stays put while those edges move, so its depth changes by that edge's shift.", "The level (+1/0) is shallow: no deeper state of its electron was found by a search that began in PBEsol, and a hydrogen-like model with a calculated band mass of 0.38 free-electron masses binds it by roughly 0.043 eV.", "At a charge of +1, it has 3 Se at 3.03 Å and 3 Te at 3.21 Å, where Sr had 3 Se at 3.13 Å and 3 Te at 3.28 Å.", "These energies put the crystal 42 meV per atom above its competing phases of other formulas, so it is taken as level with them, which narrows the chemical potentials' range or fixes them.", "Where La has a partly filled d or f shell, its levels are less sure, since r²SCAN misplaces such a shell. At a charge of −1 the extra electrons spread widely from each of the search's usual starting structures that settled in PBEsol, whose conduction band lies too low. So four distorted starting structures were relaxed again at a k-point where that band lies 0.27 eV higher. None gave a settled structure with those electrons localised in the gap. A DX centre isn't ruled out.", "With the Fermi level at the valence-band top, the formation energy is 3.48 eV at a charge of −1. By these runs that charge is never stable, and in a larger cell the defect may not keep it.", "With the Fermi level less than 1.80 eV above the valence-band top its energy is below zero, so it would form until it had pushed the Fermi level back.", "Only the nearest neighbours are listed, so longer bonds may be left out. HSE06 often makes so wide a gap too narrow, by a few tenths of an eV or, in the widest, by over 2 eV, so levels may lie further from one edge or both than is given, and one just inside the true gap may be missed. The edges' error also passes into the formation energies of charged states, and of those with a shallow or localised carrier."], "on_the_method": {"known_error": "Twenty donors' levels were 0.15 eV from measured ones on average, but the seven deeper than 0.1 eV were 0.4 off and the worst 1.4; formation energies were 0.5 eV off for Schottky and Frenkel pairs, nearly all in halides, and a like calculation of neutral oxygen vacancies was 0.8 eV off."}}, "run_times": {"this_property": ["Our DFT code, r²SCAN single point, 2 runs (4 atoms): 6 s (108 k-points) and 10 s (338 k-points) on 4 vCPUs (AMD EPYC).", "Our DFT code, r²SCAN single point with band energies, 2 runs (4 atoms, 108 k-points): 8 s (bands at 8 k-points) and 13 s (bands at 69 k-points) on 4 vCPUs (AMD EPYC).", "Our DFT code, HSE06 single point (4 atoms, 108 k-points): 14 s on 16 vCPUs (AMD EPYC).", "Our DFT code, r²SCAN single point with band energies (4 atoms, 196 k-points, bands at 4 k-points): 7 s on 4 vCPUs (AMD EPYC).", "Our DFT code, r²SCAN DFPT Γ-point phonons, permittivity and Born charges with their ground state (4 atoms, 108 k-points, further k-points of its own for the field's response): 47 s on 4 vCPUs (AMD EPYC).", "pydefect, finite-size charge corrections, 12 runs: 1 to 3 s each on 4 vCPUs (AMD EPYC), summing to 24 s.", "Its runs, timed or not, include those on the perfect crystal, and any on an element, but not those behind its hull of competing phases."]}}